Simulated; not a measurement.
{"fragment": "CH3CHCH", "formula": "C3H5", "face": "CoSi₂(111)", "about": "Part of a network of reactions for the thermal atomic layer deposition of CoSi2 on itself. The slab was cut from the crystal at rev-vdW-DF2's lattice (a = 5.349 Å), and is 10.7 Å thick, with its lowest 50% of atoms held and Si outermost. In rev-vdW-DF2 it had the lowest surface energy of 18 endings of 9 low-index faces that aren't polar, each in its smallest cell, at chemical potentials midway between those of the film's equilibria with its two neighbouring solids. In rev-vdW-DF2's tests of this slab with Cl, CO and an adatom, a finer k-mesh than the energies' moved an energy of adsorption by up to 0.02 eV (1.6%), a wider cell (where the site was the same) by 0.01 eV (1.2%), and more held layers by 0.09 eV (7.5%), where the percentages are of those energies' mean size.", "method": "Plane-wave PAW DFT. rev-vdW-DF2 made the structures and vibrations, from starts that learned potentials proposed, and r²SCAN+rVV10, optB88-vdW and RPBE are single points on those structures. optB88-vdW is close kin to rev-vdW-DF2, so their agreement shows little, and RPBE has no dispersion, so it binds large fragments too weakly. A star marks what is adsorbed. Each fragment is alone in its cell on a clean face, where a film that grows is crowded and rough. Energies are electronic, with no zero-point energy unless they say so. The slab is Co36Si72, with its lowest 54 atoms held, in a cell of 1.12 nm² by 27.5 Å, with a dipole correction. Its k-mesh is 2×2 shifted for structures and 3×3 shifted for energies, which are extrapolated from a Gaussian smearing of 0.2 eV. Each energy had a search for lower electronic states. rev-vdW-DF2's also tested for a magnet, and the other methods have spin only where it found one. Free molecules and solids were relaxed in rev-vdW-DF2 too, in cells and meshes of their own, and each method has one cutoff for them and the slab. Atoms count as bonded within 1.22 times the sum of their covalent radii plus 0.1 Å, and hollows of different stacking aren't told apart. Wavenumbers are with the slab held still, so by the reduced mass the stretch of a bond to one of its atoms is too low, by up to about half where that atom is much the lighter.", "search": "The learned potential PET-MAD relaxed 112 starts, which were made by docking it at random sites. It then tried 64 changes to the lowest. Another learned potential relaxed 144 more starts. DFT relaxed 5 of the proposed structures.", "known_errors": ["Against 9 binding energies of H, O and small molecules on Ru, Rh and Ir, derived from measurements, the mean absolute error was 0.33 eV (29% of the mean size) in rev-vdW-DF2, 0.49 (43%) in r²SCAN+rVV10, 0.33 (29%) in optB88-vdW and 0.29 (25%) in RPBE. In rev-vdW-DF2, all of them were too strong. RPBE's error is mostly that of NH₃ and two alkanes, which it binds too weakly or not at all. In rev-vdW-DF2, 7 differences between them of over 0.2 eV (0.61 on average) were 25% off, and 100% had the right sign. So rev-vdW-DF2 missed our pass mark (0.2 eV and 25%, with differences under 50% off and 85% right in sign). Trends between faces are barely tested. No measured case had a halogen, a precursor or a large ligand, or was on Mo or a compound.", "A random 75 early fragments were searched again, about three times as hard and from another seed. In rev-vdW-DF2 that found a state over 0.1 eV lower (3% of a mean formation energy) in 6 of them, by at most 0.8 eV. The larger ones among them had had about 50 to 65 starts on PET-MAD, where later ones have 112."], "first_starts_that_became_something_else_on_PET-MAD": {"CH3CCH* + H*": 1}, "formation_energy_eV": {"reaction": "3 CH4(g) → CH3CHCH* + 3.5 H2(g)", "rev-vdW-DF2": 2.2, "r²SCAN+rVV10": 2.3, "optB88-vdW": 2.24, "RPBE": 3.21, "range": "1.01 eV, 41% of their mean size (0.10 eV without RPBE)", "signs": "agree"}, "in_rev-vdW-DF2": {"bonded": "C to 1 Co and 1 Si; C to 1 Co", "bonds_to_the_slab_Å": {"C1–Si(s)": [1.85], "C1–Co(s)": [2.04], "C3–Co(s)": [2.23]}, "own_bonds_Å": {"C1–H2": 1.1, "C1–C3": 1.42, "C3–H4": 1.1, "C3–C5": 1.51, "C5–H6": 1.1, "C5–H7": 1.1, "C5–H8": 1.1}, "bader_charge_e": -0.84, "bader_charges_e": {"C1": -0.83, "H2": 0.04, "C3": -0.17, "H4": 0.04, "C5": 0.03, "H6": 0.01, "H7": 0.01, "H8": 0.02}, "work_function_eV": {"clean": 5.15, "with_it": 4.62}, "d_band_centre_of_the_bonded_atoms_when_clean_eV": -1.26, "largest_move_of_a_slab_atom_Å": 0.26, "wavenumbers_cm-1": "83 126 149 250 287 315 457 653 838 891 935 1008 1044 1171 1192 1357 1364 1426 1435 2931 2935 2980 2992 3014", "poses_and_their_eV_above_it_on_the_structures_mesh": [["C to 1 Co and 1 Si; C to 1 Co", 0.0], ["C to 1 Co and 1 Si; C to 1 Co", 0.3]], "structure_Å": "C1 0.00 0.00 1.32; H2 -0.41 0.91 1.79; C3 1.31 -0.42 1.69; H4 1.46 -1.51 1.71; C5 2.10 0.35 2.73; H6 1.99 1.44 2.59; H7 3.17 0.11 2.69; H8 1.73 0.09 3.73; Co(s) 1.02 0.26 -0.42; Si(s) -1.05 -0.90 0.10"}, "run_times": ["a search for a fragment's poses with the learned potential PET-MAD (116 atoms): 626 s on 16 vCPUs (AMD EPYC).", "relaxations with a learned potential, and not DFT (116 atoms): 24 s on one shared H100.", "rev-vdW-DF2 relaxation of a slab, 6 runs (108 to 116 atoms): 32 to 247 s each on 16 vCPUs (AMD EPYC).", "rev-vdW-DF2 single point on a slab, with a search for lower electronic states, 3 runs (108 to 116 atoms): 19 to 400 s each on 16 vCPUs (AMD EPYC).", "r²SCAN+rVV10 single point on a slab, with a search for lower electronic states, 2 runs (108 to 116 atoms): 115 to 204 s each on 16 vCPUs (AMD EPYC).", "optB88-vdW single point on a slab, with a search for lower electronic states, 2 runs (108 to 116 atoms): 45 to 91 s each on 16 vCPUs (AMD EPYC).", "RPBE single point on a slab, with a search for lower electronic states, 2 runs (108 to 116 atoms): 34 to 62 s each on 16 vCPUs (AMD EPYC).", "rev-vdW-DF2 force constants of an adsorbate by finite differences in the DFT code, 2 runs (116 atoms): 545 to 553 s each on 16 vCPUs (AMD EPYC)."]}